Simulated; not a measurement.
{"series": "Pairs of Cl on a site of Se with a defect on a site of Zn in zinc-blende ZnSe, at the charge 0", "what_changes": "the partner", "about": "These values are gathered from the members' own records, and the series may have further members that aren't given here. A pair of members is compared in the methods that have both. The methods disagree on it if two put it in opposite orders, each by more than any stated margin, and it's otherwise too close to tell if one is within that margin. Signs are counted likewise. A percentage is null where the mean size is within the margin. Agreement between methods doesn't show that they're right.", "quantities": [{"quantity": "the relaxation volume, in Å³", "methods_and_checks": ["Plane-wave PAW DFT, from supercells' stresses, with each method on its own lattice. Against measurements, and as a share of their mean size, HSE06 missed the volumes of 12 dopants in Si, Ge, GaAs and diamond by 20% on average, the pressure shifts of 16 levels in Si, Ge, GaAs and InP by 19%, and the traceless dipoles of 6 defects in Si and diamond by 26%, with every clear sign right. Most of those levels' shifts are largely the band's own. No other host was checked, and so no oxide or nitride."], "members": [{"member": "In on a site of Zn", "HSE06": 12.5, "DD-r²SCAN": 11.4, "r²SCAN": 11.9}, {"member": "Li on a site of Zn", "HSE06": 0.5, "DD-r²SCAN": 0.4, "r²SCAN": 0.5}], "agreement": {"margin": 0.7, "all methods": {"on_each_member's_sign": {"agree": 1, "disagree": 0, "too_close_to_tell": 1}, "on_each_pair's_order": {"agree": 1, "disagree": 0}}, "DD-r²SCAN against HSE06": {"on_each_member's_sign": {"agree": 1, "disagree": 0, "too_close_to_tell": 1}, "on_each_pair's_order": {"agree": 1, "disagree": 0}, "mean_difference": -0.6, "mean_absolute_difference_as_percent_of_the_mean_size": 9.2, "mean_absolute_difference_in_changes_between_members_as_percent_of_their_mean_size": 8.3}, "r²SCAN against HSE06": {"on_each_member's_sign": {"agree": 1, "disagree": 0, "too_close_to_tell": 1}, "on_each_pair's_order": {"agree": 1, "disagree": 0}, "mean_difference": -0.3, "mean_absolute_difference_as_percent_of_the_mean_size": 4.6, "mean_absolute_difference_in_changes_between_members_as_percent_of_their_mean_size": 5.0}}}]}